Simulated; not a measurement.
{"formula": "Rb3MgBr5", "space_group": "I4/mcm", "property": "refractive index and optical absorption", "method": {"name": "r²SCAN+rVV10 by independent particles, moved to HSE06's gap, without excitons, local fields, phonons or spin–orbit coupling", "program": "dft", "known_error": "In our tests on 54 crystals with direct gaps over 1.2 eV, it missed the refractive index measured below the gap by 3% on average, while Abbe numbers were about a quarter too high, and absorption near the edge was often only half the measured."}, "notes": ["The onsets rest on HSE06's gap, which is too narrow in such halides, and leave out excitons, which lower a real edge and so take back part of that error. In our tests on five, that gap lay from 1.5 eV under the measured edge of absorption to 0.3 above it.", "The remaining notes are on the crystal's structure and ground state.", "The gap of a halide in r²SCAN+rVV10 is typically 25 to 35% too narrow, by our tests."], "caution": "Some of these results are doubtful; see the notes after them.", "values": {"refractive_index_at_long_wavelengths": 1.68, "electronic_permittivity": 2.82, "refractive_index_at_589_nm": 1.7, "refractive_index_at_589_nm_by_polarisation": {"across c": 1.7, "along c": 1.71}, "birefringence_at_long_wavelengths": 0.002, "birefringence_at_589_nm": 0.002, "abbe_number": 38, "onset_of_direct_absorption_at_1_per_μm_eV": 5.14, "onset_above_band_gap_eV": 0.23, "onset_of_direct_absorption_at_10_per_μm_eV": 6.52, "direct_absorption_at_589_nm_per_μm": 0, "efficiency_of_an_ideal_solar_cell_0.5_μm_thick_by_direct_absorption_percent": 0.0}, "structure": {"cell": {"a": 9.033, "c": 15.218}, "sites": [["Rb", "4a", 0, 0, 0.25], ["Rb", "8h", 0.1553, 0.6553, 0], ["Mg", "4b", 0, 0.5, 0.25], ["Br", "4c", 0, 0, 0], ["Br", "16l", 0.1526, 0.6526, 0.3498]], "relaxed_in": "r²SCAN+rVV10", "starting_structure": "a calculated one from the Alexandria database"}, "ground_state": {"method": "r²SCAN+rVV10", "program": "dft", "energy_above_hull_meV_per_atom": 10, "magnetic_order": "none"}, "notes_on_the_results": {"notes": ["Every transition is moved up by 0.58 eV, which makes the least direct gap 5.07 eV, as in HSE06. The band gap in HSE06 is 4.91 eV, and without phonons nothing is absorbed between the two.", "The transition across r²SCAN+rVV10's least direct gap, at Γ, is allowed: its Kane energy 2|p|²/m is 1.85 eV, as a mean over polarisations (2.8 across c and 0.00 along c). That is summed over the 2 transitions within about 0.03 eV of the lowest. Another strong transition lies only 0.06 eV higher, and isn't counted.", "The polarisations' onsets lie close together: their spread, from where one reaches 1 per μm to where all do, is 0.04 eV.", "Up to 12 eV, the mean ε₂, smoothed by 0.1 eV, has a peak of 4.7 at 8.3 eV.", "Spin–orbit coupling, which is left out, narrows the band gap by 0.06 eV, and may move the onsets by as much."]}, "run_times": {"this_property": ["HSE06 single point with band energies (18 atoms, 2×2×2 k-mesh, bands at 1 k-point): 13 s on 16 vCPUs (AMD EPYC).", "r²SCAN+rVV10 single point with independent-particle optics (18 atoms, 3×3×3 k-mesh, 178 bands, k·p interpolation between the k-points): 50 s on 4 vCPUs (AMD EPYC).", "r²SCAN+rVV10 single point with independent-particle optics (18 atoms, 3×3×3 k-mesh, 1 k-point for the optics, 50 empty bands): 50 s on 4 vCPUs (AMD EPYC).", "Together these used 10 vCPU-minutes."]}}